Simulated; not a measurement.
{"formula": "BaIr2Ga2B", "space_group": "P4/mmm", "property": "plasma frequency and Fermi velocity", "method": {"name": "r²SCAN", "program": "The DFT code and BoltzTraP2 26.3.1", "known_error": "In our tests on 28 metals, its plasma frequencies missed the measured ones by 13% in the median and were mostly too high, most of all in the magnets Fe and FeSn, at 1.7 and 2.6 times the measured."}, "notes": ["BoltzTraP2 interpolated the bands from 180 irreducible k-points. The sums over the Fermi surface are at 300 K, without spin–orbit coupling. The plasma frequency is Drude's, unscreened. All electrons are taken to have one mean free path λ, which isn't calculated. Correlations that make electrons heavier are left out."], "values": {"plasma_frequency_eV": 3.7, "rms_fermi_velocity_1e5_m_per_s": 5.0, "resistivity_times_mean_free_path_1e-16_ohm_m2": 19.7, "lowest_plasma_frequency_eV": 3.54, "highest_plasma_frequency_eV": 4.01, "resistivity_times_mean_free_path_along_best_axis_1e-16_ohm_m2": 19.3, "resistivity_times_mean_free_path_along_worst_axis_1e-16_ohm_m2": 20.8}, "structure": {"cell": {"a": 4.175, "c": 6.298}, "sites": [["Ba", "1a", 0, 0, 0], ["Ir", "2e", 0, 0.5, 0.5], ["Ga", "2h", 0.5, 0.5, 0.2479], ["B", "1b", 0, 0, 0.5]], "relaxed_in": "r²SCAN", "starting_structure": "a calculated one from the Alexandria database"}, "ground_state": {"method": "r²SCAN", "program": "dft", "energy_above_hull_meV_per_atom": 82, "magnetic_order": "none"}, "notes_on_the_results": {"notes": ["The plasma frequency is 3.54 eV in the ab plane and 4.01 along c, with a root mean square of 3.70. On their own k-mesh, these sums have 0.38 states per eV and atom at the Fermi level.", "The resistivity times λ is 19.3 × 10⁻¹⁶ Ω m² in the ab plane and 20.8 along c, with a harmonic mean of 19.7."]}, "run_times": {"this_property": ["r²SCAN single point with band energies, 3 runs (6 atoms, 392 k-points): from 15 s (bands at 75 k-points) to 20 s (bands at 180 k-points) on 4 vCPUs (Intel Xeon), summing to 53 s.", "BoltzTraP2, band interpolation and Boltzmann transport, 2 runs (6 atoms, 4 bands): 6 s (75 irreducible k-points) and 6 s (180 irreducible k-points) on 4 vCPUs (Intel Xeon).", "Together these used 4.3 vCPU-minutes."]}}